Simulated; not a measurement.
{"formula": "MgSe", "space_group": "Fm-3m", "property": "Seebeck coefficient against doping and temperature", "of": {"carriers": "electrons"}, "method": {"name": "Boltzmann equation at a constant relaxation time, on r²SCAN's bands with spin–orbit coupling", "program": "The DFT code and BoltzTraP2 26.3.1"}, "notes": ["BoltzTraP2 interpolated the bands from 171 k-points that symmetry leaves distinct, and misses further points near the edges by about 1 meV.", "Each mass is that of one parabolic band with as many electrons and the same conductivity or Seebeck coefficient.", "While one sign of carrier conducts, the coefficient depends on how the relaxation time changes with energy, and not on its length. The second set of values has scattering in proportion to the density of states, which in doped crystals missed measurements by more, nearly always falling short, and sometimes had the wrong sign.", "The highest power factor is sought among the dopings of 10¹⁷ to 10²¹ per cm³ that give the coefficient the carriers' own sign, and leave the Fermi level within 0.5 eV of the gap.", "Doping only moves the Fermi level in the static crystal's bands, which is crude at 10²¹ per cm³. Phonon drag and polarons are left out, and whether the crystal can be so doped or so heated isn't calculated.", "The remaining notes are on the crystal's structure and ground state.", "A real form can lie above another if it is made at high pressure or temperature. DFT can also misrank two forms, as r²SCAN puts rutile above anatase, and hcp Co above bcc.", "The gap in r²SCAN is typically 20 to 30% too narrow, by our tests."], "caution": "Some of these results are doubtful; see the notes after them.", "values": {"net_doping_per_cm3": [1e+18, 1e+19, 1e+20, 1e+21], "seebeck_coefficient_microvolt_per_K": {"300 K": [-439, -246, -87, -22], "600 K": [-529, -333, -152, -43], "900 K": [-583, -386, -197, -64]}, "seebeck_coefficient_with_scattering_by_density_of_states_microvolt_per_K": {"300 K": [-389, -200, -59, -10], "600 K": [-480, -285, -112, -21], "900 K": [-532, -336, -152, -33]}, "conductivity_over_relaxation_time_1e18_per_ohm_m_s": {"300 K": [0.091, 0.91, 8.8, 75], "600 K": [0.089, 0.88, 8.6, 74], "900 K": [0.086, 0.86, 8.4, 74]}, "fermi_level_above_the_conduction_band_bottom_eV": {"300 K": [-0.07, 0.0, 0.11, 0.5], "600 K": [-0.19, -0.07, 0.09, 0.49], "900 K": [-0.33, -0.15, 0.06, 0.49]}, "conductivity_mass_in_electron_masses": {"300 K": [0.31, 0.31, 0.32, 0.38], "600 K": [0.32, 0.32, 0.33, 0.38], "900 K": [0.33, 0.33, 0.34, 0.38]}, "seebeck_mass_in_electron_masses": {"300 K": [0.65, 0.65, 0.66, 0.72], "600 K": [0.66, 0.66, 0.67, 0.72], "900 K": [0.67, 0.67, 0.67, 0.72]}, "highest_power_factor_over_relaxation_time_1e10_W_per_m_K2_s": {"300 K": 7.2, "600 K": 20, "900 K": 36}, "doping_at_that_power_factor_per_cm3": {"300 K": 5e+19, "600 K": 1e+20, "900 K": 2e+20}, "seebeck_coefficient_at_that_power_factor_microvolt_per_K": {"300 K": -129, "600 K": -136, "900 K": -135}, "gap_of_these_bands_eV": 2.34}, "structure": {"cell": {"a": 5.473}, "sites": [["Mg", "4a", 0, 0, 0], ["Se", "4b", 0.5, 0.5, 0.5]], "relaxed_in": "r²SCAN", "starting_structure": "a measured one from the Crystallography Open Database"}, "ground_state": {"method": "r²SCAN", "program": "dft", "energy_above_hull_meV_per_atom": 11, "magnetic_order": "none"}, "notes_on_the_results": {"notes": ["The bands have a gap of 2.34 eV, against a gap of 2.47 eV without spin–orbit coupling.", "Within 0.3 eV of their bottom, the conduction bands have minima at X (3 valleys). Valleys with a barrier of under 15 meV between them count as one.", "The remaining notes are on the crystal's structure and ground state.", "The crystal lies 11 meV per atom above another structure of this formula, one from the Materials Project in space group P6_3mc."], "on_the_method": {"known_error": "In our only tests with gaps over 1 eV in r²SCAN, on three oxides and TiCoSb, whose gaps reach 2.2 eV, it fell short of all 14 measured coefficients, typically by a third."}}, "run_times": {"this_property": ["r²SCAN+SOC single point with band energies, 3 runs (2 atoms, 6×6×6 k-mesh): from 5 s (bands at 45 k-points) to 7 s (bands at 102 k-points) on 4 vCPUs (AMD EPYC), summing to 18 s.", "BoltzTraP2, band interpolation and Boltzmann transport (2 atoms, 4 bands, 171 irreducible k-points): 8 s on 4 vCPUs (AMD EPYC).", "BoltzTraP2, band interpolation and search for valleys (2 atoms, 4 bands, 171 irreducible k-points): 4 s on 4 vCPUs (AMD EPYC).", "Together these used 2.0 vCPU-minutes."]}}